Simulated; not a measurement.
{"formula": "Ni3Pd2Pt6", "space_group": "P-1", "property": "relaxed structure and formation energy", "method": {"name": "r²SCAN", "program": "dft", "known_error": "On magnetic metals in our tests, it missed measured formation enthalpies by 0.08 eV per atom and volumes by 2% on average. Its competing phases and elements may have used any of our builds. Put on one zero, their energies agreed within 0.13 meV per atom in nine of ten, but about one magnetic run in fifty ended in another state."}, "notes": ["A learned potential took the relaxation's first steps, and DFT finished it. No distortion of lower symmetry was looked for, except any that an order of spins or orbitals brings, so the crystal may be unstable against one.", "The values with spin–orbit coupling rest on a further run, with no atom moved and the spins started along c. All the others leave it out.", "The hull is built from a list of measured and predicted phases of these elements, in the same method. Most of those were relaxed by a learned potential and then loosely by DFT, which in a few left the potential's cell as it was.", "In our tests the cohesive energies of 22 transition metals missed by 0.4 eV per atom on average, and a compound carries its elements' errors in proportion.", "The states at the Fermi level are averaged over about 0.1 eV.", "A label such as Ni1 counts that element's sites, in the structure's order.", "The formation energy is relative to ferromagnetic fcc Ni, fcc Pd (ferromagnetic in r²SCAN, unlike the real metal; the moments lower that metal by about 10 meV per Pd atom) and fcc Pt.", "Our list of phases has no other structure of this formula, so none was compared.", "r²SCAN can give a metal moments that are too large, or that the real one lacks, and can choose the wrong order."], "structure": {"cell": {"a": 4.69, "b": 6.063, "c": 6.113, "alpha": 107.61, "beta": 104.94, "gamma": 96.72}, "sites": [["Ni", "1a", 0, 0, 0], ["Ni", "2i", 0.3614, 0.2757, 0.4536], ["Pd", "2i", 0.4653, 0.0838, 0.8142], ["Pt", "2i", 0.0904, 0.8209, 0.3675], ["Pt", "2i", 0.1817, 0.6398, 0.7253], ["Pt", "2i", 0.2734, 0.4503, 0.0952]], "relaxed_in": "r²SCAN", "before_relaxation": {"source": "a calculated one from the Alexandria database", "space_group": "P-1", "cell": {"a": 4.758, "b": 6.09, "c": 6.124, "alpha": 107.26, "beta": 105.07, "gamma": 97}, "sites": [["Ni", "1a", 0, 0, 0], ["Ni", "2i", 0.3618, 0.2755, 0.4538], ["Pd", "2i", 0.4618, 0.0863, 0.8138], ["Pt", "2i", 0.0906, 0.8238, 0.3635], ["Pt", "2i", 0.1817, 0.6383, 0.7247], ["Pt", "2i", 0.2737, 0.4486, 0.0989]]}}, "values": {"formation_energy_eV_per_atom": -0.057, "energy_above_hull_meV_per_atom": 64, "cohesive_energy_eV_per_atom": 5.17, "band_gap_eV": 0.0, "states_at_fermi_level_per_eV_per_atom": 0.88, "unenhanced_sommerfeld_coefficient_mJ_per_K2_per_mol_of_atoms": 2.07, "density_g_per_cm3": 16.55, "volume_Å3_per_atom": 14.22, "magnetic_order": "ferromagnetic", "kind_of_order_is_decided_in_this_method": true, "net_moment_μB_per_formula_unit": 5.84, "formation_energy_with_spin_orbit_eV_per_atom": -0.05, "band_gap_with_spin_orbit_eV": 0.0, "states_at_fermi_level_with_spin_orbit_per_eV_per_atom": 0.96, "dimensions_of_bonding": 3, "is_polar": false, "nearest_neighbours_Å": {"Ni–Pd": 2.65, "Pt–Pt": 2.66, "Ni–Pt": 2.67}, "neighbours": {"Ni1": "4 Pd (2 at 2.65 and 2 at 2.77 Å), 6 Pt (4 at 2.70 and 2 at 2.74 Å) and 2 Ni at 2.73 Å [cuboctahedron]", "Ni2": "2 Pd at 2.65 and 2.75 Å, 8 Pt at 2.67 to 2.73 Å and 2 Ni at 2.70 and 2.73 Å [cuboctahedron]", "Pd": "4 Ni (2 at 2.65, 1 at 2.75 and 1 at 2.77 Å), 7 Pt at 2.69 to 2.77 Å and 1 Pd at 2.72 Å [cuboctahedron]", "Pt1": "5 Pt at 2.66 to 2.77 Å, 3 Pd (1 at 2.69, 1 at 2.71 and 1 at 2.76 Å) and 4 Ni (1 at 2.71, 2 at 2.73 and 1 at 2.74 Å) [cuboctahedron]", "Pt2": "4 Ni (1 at 2.67, 2 at 2.70 and 1 at 2.71 Å), 2 Pd at 2.69 and 2.75 Å and 6 Pt at 2.69 to 2.79 Å [cuboctahedron]", "Pt3": "3 Ni (1 at 2.67, 1 at 2.70 and 1 at 2.73 Å), 7 Pt at 2.70 to 2.79 Å and 2 Pd at 2.77 Å [cuboctahedron]"}, "lowest_mixture_of_other_formulas": [{"formula": "NiPdPt2", "space_group": "P4/mmm", "share_of_atoms": 0.727, "formation_energy_eV_per_atom": -0.12, "structure_is_from": "Alexandria"}, {"formula": "NiPt2", "space_group": "I4/mmm", "share_of_atoms": 0.273, "formation_energy_eV_per_atom": -0.125, "structure_is_from": "Alexandria"}], "energy_above_that_mixture_meV_per_atom": 64}, "run_times": {"relaxation_and_ground_state": ["The learned potential PET-OMat, first guess at the structure, which DFT may not use (11 atoms): 10 s on 4 vCPUs (AMD EPYC).", "r²SCAN single point (11 atoms, 80 k-points, spin-polarised): 44 s on 4 vCPUs (Intel Xeon).", "r²SCAN single point, 24 runs: from 10 s (11 atoms, 240 k-points, light settings) to 1.8 min (22 atoms, 324 k-points, spin-polarised) on 16 vCPUs (AMD EPYC), summing to 19 min.", "r²SCAN relaxation, 3 runs (spin-polarised): from 78 s (22 atoms, 140 k-points, 5 steps) to 2.6 min (11 atoms, 240 k-points, 15 steps) on 16 vCPUs (AMD EPYC), summing to 6.4 min.", "r²SCAN single point with band energies, 2 runs (11 atoms, 616 k-points, bands at 371 k-points, spin-polarised): 1.9 to 2.0 min each on 16 vCPUs (AMD EPYC).", "r²SCAN single point with density of states (11 atoms, 120 k-points, 960-point k-mesh for the density of states, spin-polarised): 40 s on 16 vCPUs (AMD EPYC).", "r²SCAN+SOC single point with density of states (11 atoms, 120 k-points, 960-point k-mesh for the density of states): 2.9 min on 16 vCPUs (AMD EPYC).", "Together these used 8.9 vCPU-hours."]}}